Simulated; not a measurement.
{"property": "adsorption energy", "adsorbate": "Ta(NMe2)5", "adsorbate_name": "pentakis(dimethylamido)tantalum", "adsorbate_formula": "C10H30N5Ta", "surface": "bare Rh(111)", "series": ["Adsorption of compounds of Ta on bare Rh(111), changing the ligands", "Adsorption of Ta(NMe2)5 on the close-packed faces of bare metals, changing the metal"], "definition": "The energy of the slab with one adsorbate, less those of the relaxed clean slab and the free adsorbate, so that a negative one means binding. It has no zero-point, thermal or spin–orbit term.", "method": "Plane-wave PAW DFT, with a dipole correction and Gaussian smearing of 0.2 eV, extrapolated to none. r²SCAN+rVV10 relaxed the slabs at a cutoff of 570 eV with a shifted 2×2 mesh, and their energies are single points with a Γ-centred 3×3 mesh. rev-vdW-DF2 and vdW-DF2 each relaxed the lowest structure and its references again, with no search of its own (so a looser form may be lower in it) and with the slab scaled to its own lattice, at 510 eV (570 for vdW-DF2). The free adsorbate is in a box, at Γ with 0.01 eV of smearing, relaxed from a conformer that the learned potential OrbMol chose. The DFT code's cutoffs are the middle of a smooth edge, and its single points have its search for lower electronic states. The slab's runs have no spin, though r²SCAN+rVV10 would lower the clean one's free energy at this smearing by 0.10 eV by making it magnetic, which is probably an artefact.", "slab": "The slab was cut from the bulk crystal, with 4 atomic layers. The lowest 2 are held at the bulk's places. Its cell has 64 Rh, and one adsorbate on one side, which is 1.01 per nm².", "search": "The learned potential PET-MAD with D3 and another learned potential proposed poses from 240 starts and 48 further moves. DFT took a few steps in 10 trials, and went on to relax 5. The search was for the whole molecule, and didn't look for its reactions, whose products may lie much lower. Starts were put in contact, so a barrier may lie between the gas and a structure here.", "known_errors": "Against 16 measured energies of NH₃ and small organic molecules on Cu, Ag, Au and Pt, r²SCAN+rVV10 failed our check. It missed them by 0.22 eV on average (31% of their mean), always binding too strongly, and changes between like cases by 0.22 eV (42%). The other methods' errors in the energies were 11% in rev-vdW-DF2, 34% in vdW-DF2 and 55% in RPBE (4 cases). None of those adsorbates had Ta. Against the RPA on its own structures, on Cu, Ru, Mo and TiN, r²SCAN+rVV10 bound molecules more strongly by 0.42 eV on average (44%, in 38 cases), and atoms and radicals by 0.45 eV (12%, in 17). rev-vdW-DF2 did so by 21% and 13%. In 70 random cases, two searches that were at least as thorough as this one differed by over 0.05 eV in five (by up to 1.2 eV, or about 50%), and in a sixth only one of them found a minimum with the molecule whole. So a lower structure is missed in a few per cent or more. In 25 cases, 1.3 to 2 times the area moved the energy by 0.02 eV on average (1%), and 0.19 at most. On ten metallic faces two more held layers moved CO's and O's energies by 0.06 eV on average (2%), and by 0.13 at most.", "adsorption_energy_eV": {"r²SCAN+rVV10": -2.49, "rev-vdW-DF2": -1.74, "vdW-DF2": -0.22}, "agreement": "The 3 functionals agree on the sign. They span 2.27 eV, or 91% of r²SCAN+rVV10's value.", "lower_product_from_another_start": {"about": "So in r²SCAN+rVV10 the whole adsorbate is at best metastable. The barrier to this wasn't calculated and may be high, and other products may lie lower.", "binding": "It is split into C8H24N4Ta (bonded to the surface's Rh) and C2H6N (bonded to the surface's Rh). Within the adsorbate 1 Ta–N bond opened.", "energy_from_the_same_zero_eV": {"r²SCAN+rVV10": -3.09, "rev-vdW-DF2": -2.31, "vdW-DF2": -0.87}}, "in_r²SCAN+rVV10": {"geometry": {"about": "A bond here is a distance within 0.4 Å of the sum of two covalent radii, or 0.3 Å with H.", "binding": "Its Ta is bonded to 2 Rh of the surface; 3 of its N are each bonded to 1 Rh of the surface; 1 of its H is bonded to 1 Rh of the surface; 1 of its C is bonded to 1 Rh of the surface.", "bonds_to_the_surface": {"adsorbate Ta (which had bonds to 5 N) to surface Rh": {"ang": [2.69, 2.76], "bond_index_ICOBI": [0.58, 0.4]}, "adsorbate N (which had bonds to 2 C and 1 Ta) to surface Rh": {"ang": [2.12, 2.13, 2.17], "bond_index_ICOBI": [0.44, 0.41, 0.41]}, "adsorbate H (which had bonds to 1 C) to surface Rh": {"ang": [1.91], "bond_index_ICOBI": [0.07]}, "adsorbate C (which had bonds to 3 H and 1 N) to surface Rh": {"ang": [2.46], "bond_index_ICOBI": [0.09]}}, "height_of_its_lowest_N_over_the_outermost_Rh_ang": 2.27, "its_most_changed_bonds_free_and_adsorbed_ang": {"Ta–N": [[2.042, 2.339], [1.985, 2.235], [2.042, 2.28], [2.027, 2.075]], "C–N": [[1.445, 1.476], [1.453, 1.477], [1.453, 1.474], [1.445, 1.466]], "C–H": [[1.099, 1.122], [1.099, 1.079], [1.089, 1.108], [1.091, 1.109]]}, "largest_move_in_the_slab_but_for_H_ang": {"Rh": 0.31}, "shortest_distance_to_its_periodic_images_ang": 3.01}, "parts_of_the_energy_eV": {"straining_the_slab": 0.72, "straining_the_adsorbate": 4.31, "between_its_periodic_images_without_the_slab": -0.12, "joining_the_two_in_those_shapes": -7.4}, "rVV10's_term_within_the_whole_eV": -1.77, "bader_charges_e": {"net_on_the_adsorbate's_atoms": 0.09, "at_its_closest_bonds_before_and_after": {"adsorbate Ta (which had bonds to 5 N)": [2.64, 2.43], "adsorbate N (which had bonds to 2 C and 1 Ta)": [-1.21, -1.09], "adsorbate H (which had bonds to 1 C)": [-0.02, 0.01], "adsorbate C (which had bonds to 3 H and 1 N)": [0.39, 0.28]}}, "dipole_of_the_free_adsorbate_debye": 0.68, "work_function_clean_and_covered_eV": [5.23, 3.3], "d_band_centre_of_the_clean_site_from_the_fermi_level_eV": {"Rh": -1.91}, "other_relaxed_structures": [{"binding": "Its Ta is bonded to 2 Rh of the surface; 3 of its N are each bonded to 1 Rh of the surface.", "closest_bonds": ["adsorbate Ta (which had bonds to 5 N) to surface Rh, 2.64 Å", "adsorbate Ta (which had bonds to 5 N) to surface Rh, 2.70 Å"], "energy_from_the_same_zero_eV": -2.3}, {"binding": "2 of its H are each bonded to 1 Rh of the surface.", "closest_bonds": ["adsorbate H (which had bonds to 1 C) to surface Rh, 1.93 Å", "adsorbate H (which had bonds to 1 C) to surface Rh, 1.93 Å"], "energy_from_the_same_zero_eV": -1.79}], "structure": {"about": "In Å, from the slab's nearest atom, with z along the outward normal.", "cell_ang": [[10.714, 0.0, 0.0], [-5.357, 9.279, 0.0], [0.0, 0.0, 30.0]], "adsorbate": ["Ta 0.53 3.69 2.55", "C -0.79 6.60 2.90", "N -0.41 5.30 3.43", "C -1.00 5.27 4.77", "H -0.44 7.41 3.55", "H -0.36 6.78 1.90", "H -1.89 6.71 2.82", "H -0.96 4.27 5.20", "H -2.05 5.59 4.73", "H -0.48 5.96 5.44", "C 3.83 4.42 2.87", "N 2.54 4.87 2.32", "C 2.45 6.29 2.68", "H 4.13 3.46 2.44", "H 3.79 4.34 3.96", "H 4.62 5.14 2.60", "H 2.39 6.42 3.77", "H 1.58 6.77 2.24", "H 3.35 6.83 2.33", "C -2.05 1.65 3.24", "N -1.55 2.78 2.42", "C -2.64 3.76 2.55", "H -1.36 0.82 3.29", "H -3.00 1.28 2.83", "H -2.23 2.00 4.26", "H -3.59 3.33 2.20", "H -2.41 4.70 2.02", "H -2.78 4.05 3.60", "C 0.65 0.31 2.35", "N 1.31 1.61 2.33", "C 2.61 1.34 2.97", "H 1.31 -0.47 1.93", "H -0.36 0.33 1.85", "H 0.43 -0.04 3.37", "H 2.46 0.71 3.86", "H 3.27 0.79 2.28", "H 3.10 2.25 3.28", "C 0.76 2.10 5.25", "N 1.06 3.30 4.51", "C 1.65 4.23 5.45", "H 0.31 1.33 4.63", "H 1.65 1.67 5.74", "H 0.04 2.32 6.06", "H 1.04 4.33 6.36", "H 2.64 3.88 5.78", "H 1.77 5.22 5.02"], "nearest_atoms_of_the_slab": ["Rh 0.00 0.00 0.00", "Rh -2.69 4.67 0.00", "Rh 2.67 4.67 0.21", "Rh 1.38 2.29 0.32", "Rh -1.33 6.98 -0.01", "Rh -1.37 2.37 0.29", "Rh 1.34 7.00 -0.02", "Rh 4.03 6.98 -0.01", "Rh 2.73 -0.01 -0.03", "Rh -4.03 2.32 -0.01", "Rh 1.34 -2.32 -0.01", "Rh 0.01 4.68 0.10", "Rh 4.04 2.33 0.01", "Rh 5.35 4.66 -0.01", "Rh -2.70 0.03 0.00", "Rh 0.01 9.30 -0.01"]}}, "as_the_other_functionals_relaxed_it": {"rev-vdW-DF2": {"lattice_longer_by_percent": 0.6, "bond_from_its_Ta_to_Rh_ang": 2.74}, "vdW-DF2": {"lattice_longer_by_percent": 4.3, "binding": "Its Ta is bonded to 2 Rh of the surface; 3 of its N are each bonded to 1 Rh of the surface.", "bond_from_its_Ta_to_Rh_ang": 2.85}}, "orbital_levels_from_the_vacuum_eV": {"about": "An empty level within 1.2 eV of the vacuum is left out.", "r²SCAN+rVV10": {"free_adsorbate": {"highest_filled": -4.47}}}, "runs_below": "They are those on the slab with its adsorbate, and any that ran out of memory. The references' had like inputs, and are left out with their warnings. The first steps were stopped after six on purpose, which the DFT code can call a failure.", "run_times": ["run in the DFT code that needed more memory, 2 runs: 96 to 926 s each on 8 vCPUs (AMD EPYC).", "relaxations with a learned potential, and not DFT (110 atoms): 36 s on one shared H100.", "search for poses with the learned potential PET-MAD-S 1.6.0 and D3 (110 atoms): 1,791 s on 16 vCPUs (Intel Xeon).", "r²SCAN+rVV10 first steps from several poses in the DFT code, 3 runs (110 atoms): 582 to 2,265 s each on 8 vCPUs (AMD EPYC, Intel Xeon).", "r²SCAN+rVV10 relaxation, 5 runs (110 atoms): 89 to 818 s each on 8 vCPUs (AMD EPYC).", "r²SCAN+rVV10 single point (110 atoms): 1,389 s on 16 vCPUs (Intel Xeon).", "r²SCAN+rVV10 single point, 3 runs (110 atoms): 559 to 1,266 s each on 8 vCPUs (AMD EPYC, Intel Xeon).", "rev-vdW-DF2 relaxation, 2 runs (110 atoms): 540 to 1,860 s each on 8 vCPUs (Intel Xeon).", "rev-vdW-DF2 single point, 2 runs (110 atoms): 99 to 197 s each on 8 vCPUs (AMD EPYC).", "vdW-DF2 relaxation, 2 runs (110 atoms): 655 to 862 s each on 8 vCPUs (AMD EPYC, Intel Xeon).", "vdW-DF2 single point, 2 runs (110 atoms): 206 to 424 s each on 16 vCPUs (Intel Xeon)."]}